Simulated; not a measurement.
{"formula": "CaV(PO4)2", "space_group": "C2/m", "property": "Bader charges", "method": {"name": "r²SCAN+U (U = 1 eV on V), with Bader's analysis of the density", "program": "our DFT code", "known_error": "In our tests on over 100 crystals, our DFT code's and VASP's mean charges of an element differed by 0.01 e in the median, and by about 0.3 e at most, in perchlorates, where our DFT code's match a calculation with all the electrons."}, "notes": ["Sites are numbered by element in the order of the structure's list, and are given only where an element's atoms differ by 0.05 e or more.", "A Bader charge is not an oxidation state: in a salt it's usually smaller, and in an alloy it also counts how the atoms share the space.", "Our own script averages the atoms' charges, and gives any maximum of the density on a bond between two like atoms of a non-metal or metalloid to those atoms.", "The remaining notes are on the crystal's structure and ground state.", "r²SCAN+U can choose the wrong magnetic order, or give one to a crystal that really has none.", "A U can give moments to a compound with one d electron that really has none, as it does the metal SrVO₃, and VO₂, whose ions really pair."], "structure": {"cell": {"a": 7.852, "b": 5.22, "c": 7, "beta": 92.86}, "sites": [["Ca", "2a", 0, 0, 0], ["V", "2c", 0, 0, 0.5], ["P", "4i", 0.3641, 0, 0.7261], ["O", "4i", 0.2298, 0, 0.5554], ["O", "4i", 0.2889, 0, 0.9186], ["O", "8j", 0.0266, 0.2554, 0.2953]], "relaxed_in": "r²SCAN+U (U = 1 eV on V)", "starting_structure": "a calculated one from the Open Quantum Materials Database"}, "values": {"mean_charges_e": {"Ca": 1.7, "V": 2.32, "P": 3.88, "O": -1.47}, "charges_of_unlike_sites_e": {"O1": -1.38, "O2": -1.55, "O3": -1.48}, "mean_basin_volumes_Å3": {"Ca": 12.5, "V": 6.8, "P": 2.8, "O": 14.8}}, "ground_state": {"method": "r²SCAN+U", "program": "our DFT code", "energy_above_hull_meV_per_atom": 0, "magnetic_order": "antiferromagnetic"}, "run_times": {"this_property": ["Our DFT code, r²SCAN+U single point with Bader charges (24 atoms, 144 k-points, spin-polarised): 37 s on 16 vCPUs (AMD EPYC)."]}}